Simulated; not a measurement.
{"material": "amorphous Mg₀.₈Ta₀.₂O₁.₃ on SiGe₃", "family": "amorphous insulators on silicon, germanium and other cubic channels", "design": {"channel": "SiGe3", "host": "Mg", "guest": "Ta", "share": 0.2, "nitrogen": 0}, "what": "one periodic stack of amorphous Mg₀.₈Ta₀.₂O₁.₃ and SiGe₃(001), with two interfaces", "formula": "Mg48Ta12Ge64O94Si24", "method": "A stack is periodic, with two abrupt interfaces on SiGe₃(001), and has no native oxide, interlayer, hydrogen or fixed charge. The insulator has just enough extra anions to take the electrons of the faces' cut bonds. The channel is an unstrained, ordered cell of eight atoms, and not a random alloy. The insulator was melted and quenched between the faces by the learned potential PET-MAD, with every mass set to 25 u, under restraints that keep the channel whole, its back bonds free of anions, the anions apart and the film unpolarised. Then r²SCAN relaxed it for up to about eight steps at one k-point, with the channel's inner planes held, and lined up the two sides by the potentials at their atoms. The insulator's edges are medians over 6 cells of the glass alone, which PET-MAD quenched and r²SCAN relaxed. They are from PBE0 with 1/ε∞ of exact exchange, in one snapshot of PET-MAD's zero-point and 300 K vibrations. The channel's edges are HSE06's at r²SCAN's lattice, with the valence edge raised as spin–orbit coupling raises r²SCAN's. The code is our DFT code, but for the channel's lattice and spin–orbit shift and the glass's ε∞, which are VASP's.", "check_against_measurements": {"summary": "This method failed its check, against internal photoemission from one group on 12 channels and photoemission from seven groups on silicon. Between channels, a change in the insulator's conduction edge over the channel's valence edge was 0.68 eV off (root mean square), where 0.5 was allowed and predicting no change gives 0.70. A change of insulator was 0.69 eV off for electrons, against 0.64, and 0.87 for holes, against 0.92. Without silica, both were about twice as far off as predicting no change. Against internal photoemission, the conduction edges of insulators other than silica lay 0.5 eV too low on silicon, on average, and 0.5 eV too high on germanium. Barriers for holes were 0.7 eV too high on average, and Al₂O₃'s and HfO₂'s on silicon 0.9 to 2.3 eV too high. Nine of the alloy channels weren't compared, SiGe among them. The channel's gap, which the barrier for electrons subtracts, is unchecked, as are the density, the permittivity and the bonds.", "properties": {}}, "caveats": ["The potential feels no long-range field, and it sets where the ions near the interface end up, and so the interface's dipole. Melting eight pairs again in r²SCAN moved their mean barriers by up to 0.7 eV, and the standard errors leave that out.", "A stack has a gap if r²SCAN gives it over 0.3 eV at its one k-point. The others are averaged in, and the mean is unsound if they are the majority.", "By our own rule, a cell is partly crystallised if its cations' strongest Bragg peak is over half a perfect crystal's. Glassy ones have 0.15 to 0.4 of it, and some lie between.", "The hybrid's gaps of these glasses can miss those of real films by about 2 eV either way. Silica's is 9.9 eV against a measured 8.9 (Afanas'ev and Stesmans, 2000)."], "this_stack": {"electron_barrier_ev": 2.794, "hole_barrier_ev": 2.527, "r2scan_gap_at_one_k_point_ev": 1.261}, "mean_of_all_stacks": {"electron_barrier_ev": 2.367, "hole_barrier_ev": 2.953, "percent_with_a_gap": 100.0}, "partly_crystallised": false, "strongest_bragg_peak_of_the_cations": 0.292, "mean_atom_of_the_channel_faces": {"bonds_to_insulator_anions": 2.0, "bonds_to_insulator_cations": 0.25, "bonds_along_the_face": 0.0, "share_with_under_four_bonds": 0.0}, "largest_force_left_ev_angstrom": 0.048, "quench_ps": 14.7, "structure_from_learned_potential": {"lattice_angstrom": [[11.229, 0.0, 0.0], [0.0, 11.229, 0.0], [0.0, 0.0, 31.638]], "sites_fractional": [["Ge", 0.0082, 0.0133, 0.4357], ["Ge", 0.2253, 0.221, 0.4418], ["Ge", 0.9725, 0.5081, 0.4488], ["Ge", 0.2728, 0.7554, 0.4393], ["Ge", 0.4643, 0.9871, 0.443], ["Ge", 0.7781, 0.2685, 0.4461], ["Ge", 0.5139, 0.5179, 0.4429], ["Ge", 0.7238, 0.7344, 0.4313], ["Ge", 0.3609, 0.1194, 0.3947], ["Ge", 0.3783, 0.6204, 0.3944], ["Ge", 0.8729, 0.133, 0.3954], ["Ge", 0.867, 0.6166, 0.3934], ["Si", 0.1212, 0.3863, 0.4061], ["Si", 0.1257, 0.868, 0.3983], ["Si", 0.6264, 0.3708, 0.4028], ["Si", 0.6155, 0.8885, 0.3979], ["Si", 0.2423, 0.9908, 0.3533], ["Si", 0.2454, 0.4947, 0.3568], ["Si", 0.7474, 0.0015, 0.3553], ["Si", 0.7415, 0.4894, 0.3543], ["Ge", 0.007, 0.2609, 0.3561], ["Ge", 0.999, 0.748, 0.3548], ["Ge", 0.5002, 0.2498, 0.3571], ["Ge", 0.5027, 0.7545, 0.3536], ["Ge", 0.1264, 0.1236, 0.3106], ["Ge", 0.3736, 0.3764, 0.3106], ["Ge", 0.1264, 0.6236, 0.3106], ["Ge", 0.3736, 0.8764, 0.3106], ["Ge", 0.6264, 0.1236, 0.3106], ["Ge", 0.8736, 0.3764, 0.3106], ["Ge", 0.6264, 0.6236, 0.3106], ["Ge", 0.8736, 0.8764, 0.3106], ["Ge", 0.0014, 0.9986, 0.2652], ["Ge", 0.2486, 0.2514, 0.2652], ["Ge", 0.0014, 0.4986, 0.2652], ["Ge", 0.2486, 0.7514, 0.2652], ["Ge", 0.5014, 0.9986, 0.2652], ["Ge", 0.7486, 0.2514, 0.2652], ["Ge", 0.5014, 0.4986, 0.2652], ["Ge", 0.7486, 0.7514, 0.2652], ["Ge", 0.3736, 0.1236, 0.2208], ["Ge", 0.3736, 0.6236, 0.2208], ["Ge", 0.8736, 0.1236, 0.2208], ["Ge", 0.8736, 0.6236, 0.2208], ["Si", 0.1264, 0.3764, 0.2208], ["Si", 0.1264, 0.8764, 0.2208], ["Si", 0.6264, 0.3764, 0.2208], ["Si", 0.6264, 0.8764, 0.2208], ["Si", 0.2486, 0.9986, 0.1775], ["Si", 0.2486, 0.4986, 0.1775], ["Si", 0.7486, 0.9986, 0.1775], ["Si", 0.7486, 0.4986, 0.1775], ["Ge", 0.0014, 0.2514, 0.1775], ["Ge", 0.0014, 0.7514, 0.1775], ["Ge", 0.5014, 0.2514, 0.1775], ["Ge", 0.5014, 0.7514, 0.1775], ["Ge", 0.1264, 0.1236, 0.1331], ["Ge", 0.3736, 0.3764, 0.1331], ["Ge", 0.1264, 0.6236, 0.1331], ["Ge", 0.3736, 0.8764, 0.1331], ["Ge", 0.6264, 0.1236, 0.1331], ["Ge", 0.8736, 0.3764, 0.1331], ["Ge", 0.6264, 0.6236, 0.1331], ["Ge", 0.8736, 0.8764, 0.1331], ["Ge", 0.998, 0.0034, 0.0861], ["Ge", 0.2535, 0.2524, 0.0867], ["Ge", 0.9973, 0.5, 0.0854], ["Ge", 0.2551, 0.7501, 0.0863], ["Ge", 0.4988, 0.9982, 0.0865], ["Ge", 0.7598, 0.2463, 0.0861], ["Ge", 0.4996, 0.4978, 0.0852], ["Ge", 0.7532, 0.7498, 0.0884], ["Ge", 0.3755, 0.1259, 0.0398], ["Ge", 0.3702, 0.6192, 0.0372], ["Ge", 0.8778, 0.123, 0.0351], ["Ge", 0.869, 0.6284, 0.0396], ["Si", 0.1362, 0.384, 0.0431], ["Si", 0.136, 0.8874, 0.0456], ["Si", 0.6436, 0.3808, 0.0446], ["Si", 0.6332, 0.8748, 0.0456], ["Si", 0.2368, 0.0143, 0.9956], ["Si", 0.2094, 0.5311, 0.9936], ["Si", 0.7198, 0.0093, 0.9962], ["Si", 0.7342, 0.5143, 0.9946], ["Ge", 0.0443, 0.2424, 0.9959], ["Ge", 0.0149, 0.7594, 0.0035], ["Ge", 0.5343, 0.2418, 0.0022], ["Ge", 0.5346, 0.7257, 0.0014], ["O", 0.6118, 0.4257, 0.6571], ["Ta", 0.9115, 0.8872, 0.7087], ["Ta", 0.2066, 0.7004, 0.539], ["O", 0.8559, 0.493, 0.6349], ["Mg", 0.2255, 0.071, 0.9099], ["Mg", 0.8672, 0.1295, 0.7884], ["Mg", 0.0329, 0.9833, 0.8403], ["O", 0.4756, 0.6263, 0.8104], ["Mg", 0.6439, 0.8914, 0.7583], ["Ta", 0.3829, 0.1574, 0.535], ["O", 0.766, 0.2105, 0.4975], ["O", 0.9912, 0.6306, 0.8958], ["O", 0.9405, 0.5793, 0.8019], ["O", 0.6132, 0.1048, 0.9821], ["O", 0.985, 0.5984, 0.4935], ["O", 0.3065, 0.2927, 0.568], ["O", 0.8629, 0.0045, 0.8323], ["O", 0.2263, 0.3478, 0.7562], ["O", 0.3804, 0.1213, 0.8862], ["Ta", 0.5471, 0.6156, 0.751], ["O", 0.5782, 0.2563, 0.7309], ["O", 0.1199, 0.109, 0.4615], ["Mg", 0.3569, 0.2794, 0.8554], ["Mg", 0.8091, 0.5857, 0.898], ["O", 0.1119, 0.8201, 0.5127], ["Ta", 0.1564, 0.1961, 0.776], ["Mg", 0.4469, 0.4925, 0.6688], ["Ta", 0.0199, 0.032, 0.6116], ["O", 0.4979, 0.7835, 0.7504], ["Mg", 0.8329, 0.8327, 0.8383], ["O", 0.7068, 0.0095, 0.5589], ["O", 0.4784, 0.6657, 0.6822], ["Mg", 0.2834, 0.5433, 0.8922], ["O", 0.7161, 0.7727, 0.7974], ["O", 0.1145, 0.6397, 0.9873], ["O", 0.513, 0.8015, 0.9541], ["O", 0.3243, 0.2432, 0.484], ["O", 0.8697, 0.7509, 0.5606], ["O", 0.9415, 0.966, 0.4834], ["Mg", 0.0862, 0.7977, 0.9062], ["O", 0.3394, 0.9157, 0.8106], ["Mg", 0.4029, 0.3257, 0.7518], ["O", 0.9841, 0.8234, 0.7547], ["Mg", 0.5231, 0.4661, 0.8309], ["O", 0.6211, 0.6298, 0.4577], ["O", 0.551, 0.0237, 0.7923], ["O", 0.8716, 0.3905, 0.4663], ["O", 0.3359, 0.14, 0.7581], ["O", 0.1088, 0.8926, 0.5951], ["O", 0.1252, 0.1812, 0.7117], ["O", 0.19, 0.6988, 0.8024], ["Mg", 0.6097, 0.7078, 0.8441], ["O", 0.1416, 0.4934, 0.8576], ["O", 0.4901, 0.0479, 0.4943], ["Mg", 0.6794, 0.5202, 0.605], ["O", 0.0825, 0.6368, 0.5787], ["O", 0.5242, 0.2944, 0.9492], ["Ta", 0.4002, 0.9871, 0.7597], ["Mg", 0.5544, 0.4457, 0.9192], ["O", 0.7013, 0.6285, 0.7179], ["O", 0.0181, 0.3289, 0.9507], ["O", 0.6152, 0.0269, 0.8867], ["O", 0.6036, 0.1654, 0.6436], ["O", 0.7508, 0.5218, 0.5456], ["O", 0.9095, 0.3991, 0.8719], ["Mg", 0.6268, 0.761, 0.6745], ["Mg", 0.7943, 0.6332, 0.773], ["O", 0.9866, 0.0827, 0.5556], ["O", 0.0921, 0.3689, 0.6359], ["Mg", 0.8375, 0.0649, 0.5236], ["O", 0.2524, 0.7196, 0.8899], ["O", 0.2236, 0.4824, 0.9462], ["O", 0.9944, 0.8391, 0.9569], ["Mg", 0.4768, 0.9852, 0.8503], ["Mg", 0.5477, 0.9433, 0.5416], ["O", 0.9969, 0.2525, 0.786], ["O", 0.6136, 0.8941, 0.6308], ["O", 0.0122, 0.8047, 0.8446], ["Mg", 0.1031, 0.998, 0.5194], ["Ta", 0.0619, 0.6388, 0.8354], ["Mg", 0.373, 0.817, 0.9197], ["Mg", 0.9183, 0.5777, 0.555], ["Ta", 0.7321, 0.8438, 0.593], ["O", 0.7428, 0.2275, 0.8192], ["O", 0.466, 0.4823, 0.4943], ["O", 0.6231, 0.7912, 0.5494], ["O", 0.3744, 0.8644, 0.4588], ["O", 0.4711, 0.3084, 0.8096], ["Mg", 0.0479, 0.3525, 0.8364], ["O", 0.2531, 0.6562, 0.4815], ["O", 0.7746, 0.289, 0.5885], ["Mg", 0.2425, 0.2611, 0.6244], ["Mg", 0.5257, 0.1335, 0.9217], ["Ta", 0.9136, 0.3416, 0.6197], ["O", 0.4857, 0.8169, 0.8704], ["O", 0.1498, 0.1226, 0.9748], ["Mg", 0.955, 0.1563, 0.6972], ["Mg", 0.5927, 0.1989, 0.7907], ["O", 0.1794, 0.1003, 0.6235], ["O", 0.2907, 0.9513, 0.9535], ["Mg", 0.7603, 0.1051, 0.8673], ["O", 0.5004, 0.9764, 0.7109], ["O", 0.8498, 0.1447, 0.9172], ["Mg", 0.3887, 0.8163, 0.6927], ["O", 0.7868, 0.7728, 0.4789], ["Mg", 0.6945, 0.6645, 0.5177], ["O", 0.4655, 0.0641, 0.5781], ["Mg", 0.9302, 0.9966, 0.9337], ["Mg", 0.8114, 0.3616, 0.5316], ["Mg", 0.6423, 0.8647, 0.9143], ["O", 0.0289, 0.9816, 0.6759], ["O", 0.2574, 0.0502, 0.5393], ["O", 0.9498, 0.1771, 0.6351], ["O", 0.3437, 0.9377, 0.6497], ["O", 0.8671, 0.0494, 0.7333], ["Mg", 0.7672, 0.4014, 0.8321], ["O", 0.7428, 0.7473, 0.8839], ["Ta", 0.4186, 0.4284, 0.5488], ["Mg", 0.2055, 0.0192, 0.6825], ["O", 0.5181, 0.2797, 0.5439], ["Mg", 0.0539, 0.475, 0.9161], ["O", 0.271, 0.5226, 0.5515], ["O", 0.8751, 0.9269, 0.6154], ["O", 0.7201, 0.6916, 0.626], ["O", 0.3207, 0.7923, 0.5616], ["Mg", 0.502, 0.0167, 0.6491], ["O", 0.4154, 0.4401, 0.8813], ["O", 0.1918, 0.2431, 0.8347], ["O", 0.3274, 0.3613, 0.6652], ["O", 0.2682, 0.9039, 0.7289], ["Mg", 0.8241, 0.6261, 0.6719], ["O", 0.666, 0.5142, 0.7874], ["O", 0.118, 0.0304, 0.7891], ["O", 0.6175, 0.5934, 0.9782], ["O", 0.971, 0.4018, 0.5647], ["Mg", 0.3505, 0.7473, 0.831], ["O", 0.7459, 0.8562, 0.7082], ["O", 0.0828, 0.9844, 0.8975], ["Mg", 0.9924, 0.7703, 0.6108], ["Mg", 0.1312, 0.4663, 0.5845], ["O", 0.6623, 0.4947, 0.8731], ["O", 0.8253, 0.2924, 0.6837], ["Mg", 0.6364, 0.1703, 0.5815], ["Ta", 0.6578, 0.2829, 0.6808], ["O", 0.7651, 0.9343, 0.9566], ["Mg", 0.2797, 0.9467, 0.5939], ["Mg", 0.865, 0.3104, 0.9231], ["O", 0.4551, 0.4878, 0.7339], ["O", 0.9448, 0.7485, 0.6708], ["Mg", 0.9421, 0.7864, 0.5036], ["Mg", 0.153, 0.857, 0.774], ["O", 0.7897, 0.4622, 0.951], ["Mg", 0.1804, 0.3487, 0.6972], ["O", 0.5023, 0.5053, 0.5887]]}, "structure_after_r2scan": {"lattice_angstrom": [[11.229, 0.0, 0.0], [0.0, 11.229, 0.0], [0.0, 0.0, 31.638]], "sites_fractional": [["Ge", 0.0075, 0.0119, 0.4367], ["Ge", 0.2235, 0.2196, 0.444], ["Ge", 0.9694, 0.5056, 0.4501], ["Ge", 0.2717, 0.7543, 0.4401], ["Ge", 0.4611, 0.984, 0.4439], ["Ge", 0.778, 0.2665, 0.4467], ["Ge", 0.5126, 0.516, 0.4426], ["Ge", 0.7225, 0.7335, 0.4335], ["Ge", 0.3592, 0.1197, 0.3962], ["Ge", 0.3769, 0.6203, 0.395], ["Ge", 0.8734, 0.1319, 0.3961], ["Ge", 0.8656, 0.6172, 0.3947], ["Si", 0.1206, 0.3852, 0.4078], ["Si", 0.1248, 0.8676, 0.3995], ["Si", 0.6264, 0.3696, 0.4036], ["Si", 0.6159, 0.8875, 0.3996], ["Si", 0.2425, 0.9909, 0.3537], ["Si", 0.2449, 0.4941, 0.3567], ["Si", 0.7466, 0.0007, 0.3554], ["Si", 0.7421, 0.4894, 0.3545], ["Ge", 0.0074, 0.2608, 0.3563], ["Ge", 0.9987, 0.7477, 0.3549], ["Ge", 0.4998, 0.2487, 0.3571], ["Ge", 0.5029, 0.7543, 0.3541], ["Ge", 0.1264, 0.1236, 0.3106], ["Ge", 0.3736, 0.3764, 0.3106], ["Ge", 0.1264, 0.6236, 0.3106], ["Ge", 0.3736, 0.8764, 0.3106], ["Ge", 0.6264, 0.1236, 0.3106], ["Ge", 0.8736, 0.3764, 0.3106], ["Ge", 0.6264, 0.6236, 0.3106], ["Ge", 0.8736, 0.8764, 0.3106], ["Ge", 0.0014, 0.9986, 0.2652], ["Ge", 0.2486, 0.2514, 0.2652], ["Ge", 0.0014, 0.4986, 0.2652], ["Ge", 0.2486, 0.7514, 0.2652], ["Ge", 0.5014, 0.9986, 0.2652], ["Ge", 0.7486, 0.2514, 0.2652], ["Ge", 0.5014, 0.4986, 0.2652], ["Ge", 0.7486, 0.7514, 0.2652], ["Ge", 0.3736, 0.1236, 0.2208], ["Ge", 0.3736, 0.6236, 0.2208], ["Ge", 0.8736, 0.1236, 0.2208], ["Ge", 0.8736, 0.6236, 0.2208], ["Si", 0.1264, 0.3764, 0.2208], ["Si", 0.1264, 0.8764, 0.2208], ["Si", 0.6264, 0.3764, 0.2208], ["Si", 0.6264, 0.8764, 0.2208], ["Si", 0.2486, 0.9986, 0.1775], ["Si", 0.2486, 0.4986, 0.1775], ["Si", 0.7486, 0.9986, 0.1775], ["Si", 0.7486, 0.4986, 0.1775], ["Ge", 0.0014, 0.2514, 0.1775], ["Ge", 0.0014, 0.7514, 0.1775], ["Ge", 0.5014, 0.2514, 0.1775], ["Ge", 0.5014, 0.7514, 0.1775], ["Ge", 0.1264, 0.1236, 0.1331], ["Ge", 0.3736, 0.3764, 0.1331], ["Ge", 0.1264, 0.6236, 0.1331], ["Ge", 0.3736, 0.8764, 0.1331], ["Ge", 0.6264, 0.1236, 0.1331], ["Ge", 0.8736, 0.3764, 0.1331], ["Ge", 0.6264, 0.6236, 0.1331], ["Ge", 0.8736, 0.8764, 0.1331], ["Ge", 0.9968, 0.0044, 0.087], ["Ge", 0.2524, 0.2524, 0.0875], ["Ge", 0.9968, 0.5005, 0.0866], ["Ge", 0.254, 0.7502, 0.0871], ["Ge", 0.4972, 0.9997, 0.0877], ["Ge", 0.7581, 0.2467, 0.0868], ["Ge", 0.498, 0.4985, 0.0862], ["Ge", 0.7521, 0.7501, 0.0895], ["Ge", 0.3721, 0.1245, 0.0405], ["Ge", 0.3687, 0.6196, 0.038], ["Ge", 0.8744, 0.1219, 0.0355], ["Ge", 0.8686, 0.6281, 0.0411], ["Si", 0.1333, 0.3832, 0.0445], ["Si", 0.1342, 0.888, 0.0471], ["Si", 0.64, 0.381, 0.0458], ["Si", 0.6316, 0.8771, 0.0479], ["Si", 0.2304, 0.0161, 0.9968], ["Si", 0.2054, 0.5305, 0.9957], ["Si", 0.7166, 0.0074, 0.9976], ["Si", 0.7301, 0.5177, 0.9977], ["Ge", 0.0378, 0.2432, 0.9985], ["Ge", 0.0126, 0.7605, 0.0063], ["Ge", 0.5313, 0.2395, 0.0048], ["Ge", 0.5305, 0.7327, 0.0048], ["O", 0.6011, 0.4212, 0.6584], ["Ta", 0.9014, 0.8801, 0.71], ["Ta", 0.1995, 0.6878, 0.5398], ["O", 0.8487, 0.4836, 0.6367], ["Mg", 0.2156, 0.0741, 0.9092], ["Mg", 0.8554, 0.1249, 0.7907], ["Mg", 0.0235, 0.9808, 0.8424], ["O", 0.4664, 0.6245, 0.8132], ["Mg", 0.6336, 0.8919, 0.7577], ["Ta", 0.3785, 0.1483, 0.5379], ["O", 0.766, 0.2057, 0.498], ["O", 0.9842, 0.6298, 0.8988], ["O", 0.9275, 0.5775, 0.8054], ["O", 0.6085, 0.1021, 0.9854], ["O", 0.9845, 0.5938, 0.4955], ["O", 0.3067, 0.2822, 0.5721], ["O", 0.8537, 0.0037, 0.8367], ["O", 0.2126, 0.3446, 0.7605], ["O", 0.3734, 0.1196, 0.8879], ["Ta", 0.5385, 0.6132, 0.753], ["O", 0.5711, 0.2531, 0.7319], ["O", 0.1189, 0.1062, 0.4634], ["Mg", 0.347, 0.2753, 0.8558], ["Mg", 0.8005, 0.5806, 0.8989], ["O", 0.107, 0.8146, 0.517], ["Ta", 0.1444, 0.1911, 0.7783], ["Mg", 0.4378, 0.4862, 0.6732], ["Ta", 0.0155, 0.0241, 0.6139], ["O", 0.4877, 0.7798, 0.753], ["Mg", 0.8228, 0.8315, 0.8396], ["O", 0.707, 0.0025, 0.5601], ["O", 0.4702, 0.66, 0.6849], ["Mg", 0.2751, 0.5413, 0.8933], ["O", 0.7061, 0.7745, 0.7985], ["O", 0.1132, 0.6408, 0.9915], ["O", 0.505, 0.8052, 0.9572], ["O", 0.3162, 0.2397, 0.4882], ["O", 0.867, 0.7444, 0.5636], ["O", 0.9408, 0.9619, 0.4841], ["Mg", 0.0777, 0.7962, 0.9083], ["O", 0.3339, 0.9143, 0.8134], ["Mg", 0.3898, 0.3211, 0.7524], ["O", 0.97, 0.817, 0.7572], ["Mg", 0.5145, 0.4627, 0.8315], ["O", 0.6171, 0.6291, 0.4586], ["O", 0.5418, 0.0227, 0.7943], ["O", 0.8684, 0.3889, 0.4679], ["O", 0.3242, 0.1368, 0.7605], ["O", 0.1046, 0.8825, 0.6017], ["O", 0.1102, 0.1796, 0.7156], ["O", 0.1791, 0.6985, 0.8052], ["Mg", 0.5995, 0.7101, 0.8443], ["O", 0.1323, 0.4918, 0.8596], ["O", 0.4865, 0.0443, 0.4954], ["Mg", 0.6722, 0.5124, 0.6057], ["O", 0.0774, 0.6257, 0.5804], ["O", 0.5155, 0.2885, 0.9518], ["Ta", 0.3907, 0.9847, 0.762], ["Mg", 0.5428, 0.4318, 0.9185], ["O", 0.6923, 0.6226, 0.7197], ["O", 0.0082, 0.3291, 0.9536], ["O", 0.6066, 0.024, 0.8899], ["O", 0.5967, 0.1584, 0.6452], ["O", 0.7456, 0.5163, 0.5469], ["O", 0.9026, 0.3985, 0.8749], ["Mg", 0.6194, 0.7515, 0.6747], ["Mg", 0.786, 0.6348, 0.7742], ["O", 0.9852, 0.0722, 0.5575], ["O", 0.0858, 0.3617, 0.6374], ["Mg", 0.8366, 0.0603, 0.5244], ["O", 0.2446, 0.7186, 0.8928], ["O", 0.2162, 0.482, 0.9482], ["O", 0.9911, 0.841, 0.9601], ["Mg", 0.4698, 0.984, 0.8521], ["Mg", 0.549, 0.9389, 0.5413], ["O", 0.9855, 0.2468, 0.7905], ["O", 0.61, 0.8869, 0.6325], ["O", 0.0012, 0.8028, 0.8476], ["Mg", 0.102, 0.9932, 0.5199], ["Ta", 0.0508, 0.6371, 0.8378], ["Mg", 0.3654, 0.8173, 0.9217], ["Mg", 0.9129, 0.5706, 0.5558], ["Ta", 0.7289, 0.8371, 0.5946], ["O", 0.7323, 0.2249, 0.8216], ["O", 0.4649, 0.4764, 0.4937], ["O", 0.619, 0.7858, 0.5509], ["O", 0.3735, 0.8609, 0.461], ["O", 0.4612, 0.3053, 0.8105], ["Mg", 0.0404, 0.3484, 0.839], ["O", 0.2484, 0.6533, 0.4816], ["O", 0.7673, 0.2826, 0.5897], ["Mg", 0.2395, 0.2546, 0.6285], ["Mg", 0.5142, 0.1269, 0.9248], ["Ta", 0.9075, 0.3332, 0.6211], ["O", 0.4784, 0.8157, 0.8732], ["O", 0.1426, 0.1246, 0.9779], ["Mg", 0.943, 0.1478, 0.6989], ["Mg", 0.5838, 0.1977, 0.7916], ["O", 0.1713, 0.0955, 0.6275], ["O", 0.284, 0.9547, 0.9546], ["Mg", 0.7494, 0.1054, 0.8702], ["O", 0.4931, 0.972, 0.7136], ["O", 0.8376, 0.1447, 0.9211], ["Mg", 0.3827, 0.8108, 0.6955], ["O", 0.7828, 0.7669, 0.4821], ["Mg", 0.6843, 0.6568, 0.5188], ["O", 0.4666, 0.0562, 0.5794], ["Mg", 0.9217, 0.9962, 0.9347], ["Mg", 0.8053, 0.356, 0.5329], ["Mg", 0.6338, 0.8606, 0.9158], ["O", 0.021, 0.9766, 0.6794], ["O", 0.2551, 0.0383, 0.5429], ["O", 0.9402, 0.1687, 0.6368], ["O", 0.3389, 0.9298, 0.6516], ["O", 0.8554, 0.0422, 0.7361], ["Mg", 0.7606, 0.3982, 0.8332], ["O", 0.7329, 0.7417, 0.885], ["Ta", 0.4145, 0.4187, 0.5475], ["Mg", 0.1988, 0.0085, 0.6837], ["O", 0.5142, 0.2711, 0.5444], ["Mg", 0.0448, 0.4728, 0.9177], ["O", 0.2631, 0.5083, 0.5504], ["O", 0.8695, 0.9197, 0.6191], ["O", 0.7145, 0.683, 0.6274], ["O", 0.3129, 0.7743, 0.5649], ["Mg", 0.4976, 0.0089, 0.6507], ["O", 0.4044, 0.4349, 0.8823], ["O", 0.1803, 0.2342, 0.8387], ["O", 0.3204, 0.3516, 0.672], ["O", 0.26, 0.8987, 0.7312], ["Mg", 0.8164, 0.6166, 0.6735], ["O", 0.6579, 0.5171, 0.791], ["O", 0.109, 0.0242, 0.7913], ["O", 0.619, 0.6052, 0.9842], ["O", 0.9641, 0.3932, 0.5658], ["Mg", 0.3414, 0.7461, 0.8327], ["O", 0.7365, 0.8492, 0.709], ["O", 0.0737, 0.9841, 0.8998], ["Mg", 0.9882, 0.7591, 0.6136], ["Mg", 0.1248, 0.4539, 0.5844], ["O", 0.6556, 0.4808, 0.8759], ["O", 0.8166, 0.286, 0.6855], ["Mg", 0.6319, 0.1623, 0.5832], ["Ta", 0.6494, 0.278, 0.6816], ["O", 0.7587, 0.9302, 0.9581], ["Mg", 0.2749, 0.9288, 0.5956], ["Mg", 0.8541, 0.311, 0.9256], ["O", 0.446, 0.4842, 0.7378], ["O", 0.9385, 0.7385, 0.6738], ["Mg", 0.9386, 0.7815, 0.5059], ["Mg", 0.1399, 0.8525, 0.7745], ["O", 0.783, 0.4643, 0.9542], ["Mg", 0.1671, 0.3456, 0.7006], ["O", 0.4974, 0.4976, 0.5867]]}, "definitions": "The barrier for holes is the channel's valence edge less the insulator's, and that for electrons is the insulator's conduction edge less the channel's. By our own rule, the glass's valence edge passes over one filled level for every 20 anions, which in oxides usually puts it 0.2 to 0.7 eV under the highest, and with nitrogen can put it further. Its conduction edge passes over up to as many empty levels that are spread over fewer than ten atoms.", "run_times": ["r²SCAN and HSE06 on the channel's crystal in our DFT code (8 atoms): 227 s on 16 vCPUs (AMD EPYC).", "melt, quench and vibrations of the glass with PET-MAD, 6 runs (115 atoms): 1,229 to 3,295 s each on 4 vCPUs (AMD EPYC, Intel Xeon).", "r²SCAN relaxation of the glass in our DFT code, 6 runs (115 atoms): 214 to 335 s each on 16 vCPUs (AMD EPYC, Intel Xeon).", "levels of the glass in our DFT code, once with HSE06 and twice with dielectric-dependent PBE0, 6 runs (115 atoms): 270 to 458 s each on 16 vCPUs (AMD EPYC, Intel Xeon).", "melt and quench of the insulator on the channel with PET-MAD, 10 runs (242 atoms): 1,206 to 2,637 s each on 16 vCPUs (AMD EPYC).", "r²SCAN relaxation of the stack in our DFT code, 10 runs (242 atoms): 223 to 637 s each on 16 vCPUs (AMD EPYC, Intel Xeon)."]}